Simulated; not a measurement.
{"conductor": "NiAl (CsCl type)", "boundary": "Σ3 (112)[1-10] symmetric tilt boundary", "disorientation_deg": 60.0, "guest": "W in place of Al", "series": ["The resistance that guests add to the Σ3 (112)[1-10] symmetric tilt boundary of NiAl (CsCl type)", "The resistance that W adds to conductors' grain boundaries"], "method": "Landauer transmission at zero bias between two semi-infinite perfect crystals, from plane-wave PAW DFT in our DFT code, in r²SCAN, PBEsol and LAK (the meta-GGA of Lebeda, Aschebrock and Kümmel), all on one structure. The junction's potential comes from a slab of 86 atoms, with about 15 Å or more of each crystal, k-points that span 38 Å or more, a Gaussian smearing of 0.1 eV and no search for lower electronic states. Each crystal's potential comes from a bulk run of its own. The plane waves fade out smoothly around 480 eV in r²SCAN, 360 eV in PBEsol and 570 eV in LAK. The conductance per area, G, is averaged over the electrons' energies at 300 K, with the atoms at rest, and is summed over 895 inequivalent k-points in r²SCAN, which the program refined. With G₁ and G₂ the perfect crystals' ballistic conductances, the specific resistance is 1/G − (1/G₁ + 1/G₂)/2, a formula that takes the arriving electrons' directions to be randomised. 1 fΩ m² is 10⁻¹⁵ Ω m². Those sizes and methods are of the cell with 4.98 guests per nm². The clean boundary has the same cutoffs, in its own repeat.", "structure_found_by": "The clean boundary is flat, ordered and at 0 K. 1,011 trials on interatomic potentials, ranked by the learned potential PET-MAD, proposed its forms, at the crystal's own composition. r²SCAN relaxed the best in a periodic bicrystal, whose boundaries are about 13 Å apart, and this is the lowest that ended soundly, or the simplest that ties with it. It was then set between two perfect crystals at r²SCAN's lattice, which were held at the offset of that bicrystal's grains, and r²SCAN relaxed the 20 Å between them again, in a slab with about 7 Å or more of each. At 1.24 guests per nm², a learned potential proposed the guest's sites, r²SCAN relaxed 4 of them, and the lowest sound one was taken. Each denser cell starts from that site in a smaller repeat, with no new search, so it needn't be the lowest form at its coverage, and whether it would form wasn't calculated. Every cell was relaxed as a bicrystal with guests at one of its two boundaries, whose grains could part and slide, and then between perfect crystals as the clean one was. The guests are an ordered array, and not a random one. The dilute guest had no moment over 0.1 μB, so no cell has spin.", "tests": "On 15 ordered grain boundaries in 11 conductors, 25 Å of each crystal in the slab changed the resistance by at most 0.5%. Relaxing a region about 10 Å thicker around each of those boundaries changed its resistance by at most 2%. As a second code, SIESTA with TBtrans repeated 200 of our smaller ordered boundaries in PBEsol, on the same structures and by the same formula. Of those, 95 had a guest, and 183 were drawn at random. It gave no result on 2 more. Our DFT code's whole resistance differed from SIESTA's by a median 1.3%, and by at most 20%. In seven null tests, in which the guest was the host's own atom in a shaken supercell, the resistance came within 1.5% of the clean boundary's, and our margin for a real change is twice that. Without the refined run, what the guests add in the main method moved by a median 0.2% of the clean boundary's resistance, and by at most 3%, in 51 cells of 19 cases. A null test at copper's coherent twin was then 3.6% off, so without that run the margin is 7% at a boundary that reflects under a tenth.", "lab_check": "We found no usable measurement of what a known amount of an impurity adds to a boundary's resistance. On elemental metals' clean boundaries this method missed its lab check, as in earlier studies, since real polycrystals resisted up to several times as much.", "the_dilute_site": {"about": "In r²SCAN, PBEsol and RPBE, on r²SCAN's structures, scaled to each method's lattice, at a fixed length and at 0 K. A negative energy favours the boundary over the guest's lowest such site in the bulk. In 20 tests, twice the area moved such an energy by about 0.04 eV on average (3 to 6% of the mean size), and by 0.2 eV at most. The lab check above isn't of these energies.", "sort": "in place of Al", "distance_from_the_boundary's_plane_A": 1.17, "segregation_energy_eV": {"r²SCAN": -0.15, "PBEsol": -0.13, "RPBE": -0.11}}, "by_coverage": [{"guests_per_nm2": 1.24, "guests'_spacing_along_their_rows_and_between_those_A": [9.5, 8.5], "doubts": ["Some of these results are doubtful; see the notes after them."], "results": {"r²SCAN": {"specific_resistance_fOhm_m2": 0.581, "conductance_per_fOhm_m2": 0.6509, "perfect_crystal's_ballistic_conductance_per_fOhm_m2": 1.05, "percent_of_channels_reflected": 37.8, "program's_estimate_of_the_k_sum's_error_in_the_conductance_percent": 0.8}, "PBEsol": {"specific_resistance_fOhm_m2": 0.582, "conductance_per_fOhm_m2": 0.6519, "perfect_crystal's_ballistic_conductance_per_fOhm_m2": 1.05, "percent_of_channels_reflected": 37.9, "program's_estimate_of_the_k_sum's_error_in_the_conductance_percent": 0.7}, "LAK": {"specific_resistance_fOhm_m2": 0.58, "conductance_per_fOhm_m2": 0.6506, "perfect_crystal's_ballistic_conductance_per_fOhm_m2": 1.05, "percent_of_channels_reflected": 37.8, "program's_estimate_of_the_k_sum's_error_in_the_conductance_percent": 0.9}}, "clean_boundary's_specific_resistance_fOhm_m2": {"r²SCAN": 0.291, "PBEsol": 0.281, "LAK": 0.306}, "added_resistance_fOhm_m2": {"r²SCAN": 0.29, "PBEsol": 0.301, "LAK": 0.274}, "added_as_percent_of_the_clean": {"r²SCAN": 100, "PBEsol": 107, "LAK": 90}, "agreement": "All 3 methods with a value have it raise the resistance, by 90% to 107%.", "in_r²SCAN": {"guest's_neighbours_within_1.25_times_its_shortest_bonds_A": {"Ni": [2.47, 2.49, 2.5, 2.5, 2.5, 2.52, 2.52], "Al": [2.57, 2.87, 2.87, 2.93, 2.93, 2.95]}, "widening_over_the_clean_boundary_A": 0.03, "grains'_slide_from_the_start_A": 0.13, "largest_change_in_a_distance_under_3.5_A_from_the_start_A": 0.08, "guest's_Bader_charge_e": "left out, as the program doubted its basins"}, "notes_on_the_results": {"doubts": ["In r²SCAN and PBEsol and LAK this cell or the clean one lacks the second, refined self-consistent run, so their difference is less sure."]}}, {"guests_per_nm2": 2.49, "guests'_spacing_along_their_rows_and_between_those_A": [6.4, 6.3], "doubts": ["Some of these results are doubtful; see the notes after them."], "results": {"r²SCAN": {"specific_resistance_fOhm_m2": 0.817, "conductance_per_fOhm_m2": 0.5641, "perfect_crystal's_ballistic_conductance_per_fOhm_m2": 1.05, "percent_of_channels_reflected": 46.1, "program's_estimate_of_the_k_sum's_error_in_the_conductance_percent": 0.7}, "PBEsol": {"specific_resistance_fOhm_m2": 0.824, "conductance_per_fOhm_m2": 0.5628, "perfect_crystal's_ballistic_conductance_per_fOhm_m2": 1.05, "percent_of_channels_reflected": 46.4, "program's_estimate_of_the_k_sum's_error_in_the_conductance_percent": 0.7}, "LAK": {"specific_resistance_fOhm_m2": 0.812, "conductance_per_fOhm_m2": 0.5654, "perfect_crystal's_ballistic_conductance_per_fOhm_m2": 1.04, "percent_of_channels_reflected": 45.9, "program's_estimate_of_the_k_sum's_error_in_the_conductance_percent": 0.6}}, "clean_boundary's_specific_resistance_fOhm_m2": {"r²SCAN": 0.291, "PBEsol": 0.281, "LAK": 0.306}, "added_resistance_fOhm_m2": {"r²SCAN": 0.526, "PBEsol": 0.543, "LAK": 0.506}, "added_as_percent_of_the_clean": {"r²SCAN": 181, "PBEsol": 194, "LAK": 165}, "agreement": "All 3 methods with a value have it raise the resistance, by 165% to 194%.", "in_r²SCAN": {"guest's_neighbours_within_1.25_times_its_shortest_bonds_A": {"Ni": [2.47, 2.48, 2.5, 2.5, 2.5, 2.5, 2.5], "Al": [2.58, 2.87, 2.87, 2.94, 2.94, 2.95]}, "widening_over_the_clean_boundary_A": 0.06, "grains'_slide_from_the_start_A": 0.25, "largest_change_in_a_distance_under_3.5_A_from_the_start_A": 0.26, "guest's_Bader_charge_e": -0.03}, "notes_on_the_results": {"doubts": ["In r²SCAN and PBEsol and LAK this cell or the clean one lacks the second, refined self-consistent run, so their difference is less sure."]}}, {"guests_per_nm2": 4.98, "guests'_spacing_along_their_rows_and_between_those_A": [4.0, 5.0], "doubts": ["Some of these results are doubtful; see the notes after them."], "results": {"r²SCAN": {"specific_resistance_fOhm_m2": 1.41, "conductance_per_fOhm_m2": 0.4218, "perfect_crystal's_ballistic_conductance_per_fOhm_m2": 1.05, "percent_of_channels_reflected": 59.7, "program's_estimate_of_the_k_sum's_error_in_the_conductance_percent": 0.7}, "PBEsol": {"specific_resistance_fOhm_m2": 1.44, "conductance_per_fOhm_m2": 0.4176, "perfect_crystal's_ballistic_conductance_per_fOhm_m2": 1.05, "percent_of_channels_reflected": 60.2, "program's_estimate_of_the_k_sum's_error_in_the_conductance_percent": 0.7}, "LAK": {"specific_resistance_fOhm_m2": 1.39, "conductance_per_fOhm_m2": 0.426, "perfect_crystal's_ballistic_conductance_per_fOhm_m2": 1.04, "percent_of_channels_reflected": 59.2, "program's_estimate_of_the_k_sum's_error_in_the_conductance_percent": 0.7}}, "clean_boundary's_specific_resistance_fOhm_m2": {"r²SCAN": 0.291, "PBEsol": 0.281, "LAK": 0.306}, "added_resistance_fOhm_m2": {"r²SCAN": 1.12, "PBEsol": 1.16, "LAK": 1.08}, "added_as_percent_of_the_clean": {"r²SCAN": 387, "PBEsol": 414, "LAK": 354}, "agreement": "All 3 methods with a value have it raise the resistance, by 354% to 414%.", "in_r²SCAN": {"guest's_neighbours_within_1.25_times_its_shortest_bonds_A": {"Ni": [2.46, 2.46, 2.47, 2.51, 2.51, 2.51, 2.52], "Al": [2.6, 2.87, 2.87, 2.97, 2.97, 2.98]}, "widening_over_the_clean_boundary_A": 0.11, "grains'_slide_from_the_start_A": 0.36, "largest_change_in_a_distance_under_3.5_A_from_the_start_A": 0.28, "guest's_Bader_charge_e": -0.01}, "notes_on_the_results": {"doubts": ["From its start at the searched site the grains slid by 0.4 Å, and neighbours' distances changed by up to 0.3 Å. So the boundary has changed its form, and the added resistance includes that.", "In r²SCAN and PBEsol and LAK this cell or the clean one lacks the second, refined self-consistent run, so their difference is less sure."]}}], "the_boundary": {"about": "In r²SCAN, for the clean boundary in the periodic bicrystal. A bond joins unlike atoms within 3.1 Å. An atom is disturbed if its neighbours lie, as a root mean square, over a tenth of the shortest bond from their places in either grain.", "lattice_constants_A": [2.864, 2.864, 2.864], "energy_J_m2": 0.427, "excess_volume_A3_per_A2": 0.12, "repeat's_area_A2": 20.1, "the_boundary's_plane_is": "a mirror", "disturbed_atoms_per_nm2": 29.9, "net_bonds_missing_per_nm2": 10.0, "shortest_distances_A": {"bicrystal": {"Al–Al": 2.61, "Al–Ni": 2.43, "Ni–Ni": 2.52}, "bulk": {"Al–Al": 2.86, "Al–Ni": 2.48, "Ni–Ni": 2.86}}}, "structure_at_4.98_guests_per_nm2": {"guest's_place_among_the_atoms_between_counted_from_0": 15, "repeat_in_the_plane_A": [[4.05, 0.0, 0.0], [0.0, 4.9602, 0.0]], "lower_crystal": {"fills_the_heights_below_A": 2.979, "vectors_A": [[4.05, 0.0, 0.0], [0.0, 4.9602, 0.0], [-2.025, 1.6534, 1.1691]], "atoms_A": [["Ni", 1.013, 3.322, 3.564], ["Al", 1.013, 4.149, 5.902]]}, "atoms_between_A": [["Al", 1.013, 0.837, 3.562], ["Ni", 1.013, 3.311, 3.572], ["Al", 3.038, 2.496, 4.736], ["Ni", 3.038, 0.02, 4.728], ["Al", 1.013, 4.151, 5.897], ["Ni", 1.013, 1.673, 5.899], ["Ni", 3.037, 3.312, 7.068], ["Al", 3.038, 0.836, 7.078], ["Ni", 1.012, 0.011, 8.218], ["Al", 1.013, 2.487, 8.251], ["Al", 3.037, 4.12, 9.393], ["Ni", 3.038, 1.648, 9.452], ["Al", 1.013, 0.823, 10.611], ["Ni", 1.012, 3.31, 10.645], ["Ni", 3.038, 4.891, 11.661], ["W", 3.038, 2.433, 11.848], ["Al", 1.013, 4.251, 13.041], ["Ni", 1.013, 1.765, 13.083], ["Ni", 3.038, 0.362, 14.188], ["Al", 3.038, 2.824, 14.418], ["Al", 1.013, 1.162, 15.467], ["Ni", 1.013, 3.697, 15.507], ["Al", 3.038, 4.519, 16.628], ["Ni", 3.038, 2.018, 16.674], ["Al", 1.013, 2.85, 17.819], ["Ni", 1.013, 0.371, 17.84], ["Ni", 3.038, 3.672, 18.977], ["Al", 3.038, 1.189, 18.996], ["Al", 1.013, 4.488, 20.164], ["Ni", 1.013, 2.006, 20.152], ["Al", 3.038, 2.843, 21.324], ["Ni", 3.038, 0.361, 21.331], ["Al", 1.013, 1.19, 22.498], ["Ni", 1.013, 3.667, 22.495]], "upper_crystal": {"fills_the_heights_above_A": 23.084, "vectors_A": [[-4.05, 0.0, 0.0], [0.0, -4.9602, 0.0], [2.025, -1.6534, 1.1691]], "atoms_A": [["Ni", 3.038, 2.025, 16.654], ["Al", 3.038, 1.198, 18.992]]}}, "run_times": ["r²SCAN relaxation between two leads, in our DFT code (58 atoms): 12 s on one H200.", "r²SCAN relaxation of a bicrystal and its third vector, in our DFT code, 2 runs (88 to 176 atoms): 44 to 116 s each on 32 vCPUs (AMD EPYC).", "r²SCAN relaxation of a bicrystal and its third vector, in our DFT code, 2 runs (88 to 176 atoms): 11 s each on one H200.", "r²SCAN relaxation between two leads, in our DFT code, 3 runs (58 to 232 atoms): 44 to 263 s each on 32 vCPUs (AMD EPYC).", "r²SCAN transmission in our DFT code, 3 runs (86 to 344 atoms): 40 to 330 s each on one H100.", "PBEsol transmission in our DFT code, 2 runs (172 to 344 atoms): 93 to 234 s each on one H100.", "LAK transmission in our DFT code, 2 runs (172 to 344 atoms): 126 to 369 s each on one H100.", "PBEsol transmission in our DFT code, 2 runs (86 atoms): 687 to 1,078 s each on 32 vCPUs (Intel Xeon).", "LAK transmission in our DFT code, 2 runs (86 atoms): 248 to 458 s each on 32 vCPUs (AMD EPYC).", "r²SCAN relaxation of a bicrystal and its third vector, in our DFT code, 2 runs (44 atoms): 21 to 47 s each on 16 vCPUs (AMD EPYC).", "r²SCAN transmission in our DFT code (86 atoms): 519 s on 32 vCPUs (AMD EPYC)."]}